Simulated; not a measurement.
{"formula": "NaSrTlSn", "space_group": "F-43m", "property": "band gap", "method": {"name": "HSE06, without phonons or spin–orbit coupling, but for the values that name the coupling", "program": "dft", "known_error": "In our tests on 27 semiconductors to which it gave under 1 eV, HSE06 missed the measured gap by 0.2 eV on average."}, "notes": ["HSE06's band edges were sought on its k-mesh, at points where the ground state's bands lie at or near their edges, and where its own levels pointed to a narrower gap. So a place that symmetry doesn't fix is usually taken from those bands, and is only rough.", "The change that spin–orbit coupling makes to the gap is from HSE06 made self-consistent with it.", "In our tests on 16 gaps under 4 eV, HSE06 with the coupling was 0.2 eV narrower than measured on average, and it can be 1 eV narrower in an ionic crystal.", "Coordinates of k are in the reciprocal axes of the conventional cell."], "caution": "Some of these results are doubtful; see the notes after them.", "values": {"band_gap_eV": 0.36, "gap_type": "indirect", "valence_top_at": "near k = (0.36, 0.36, 0)", "conduction_bottom_at": "near k = (0.46, 0.46, 0)", "least_direct_gap_eV": 0.55, "least_direct_gap_at": "near k = (0.39, 0.39, 0)", "band_gap_with_spin_orbit_eV": 0.0}, "structure": {"cell": {"a": 7.855}, "sites": [["Na", "4a", 0, 0, 0], ["Sr", "4b", 0.5, 0.5, 0.5], ["Tl", "4c", 0.25, 0.25, 0.25], ["Sn", "4d", 0.75, 0.75, 0.75]], "relaxed_in": "r²SCAN", "starting_structure": "a calculated one from the Alexandria database"}, "ground_state": {"method": "r²SCAN", "program": "dft", "energy_above_hull_meV_per_atom": 52, "band_gap_eV": 0.25, "band_gap_with_spin_orbit_eV": 0.0, "magnetic_order": "none"}, "notes_on_the_results": {"notes": ["At their nearest, the two edges' k-points lie 0.12 Å⁻¹ apart.", "With the coupling, any gap is under 0.05 eV."]}, "run_times": {"this_property": ["HSE06 single point with band energies, 6 runs (4 atoms, 5×5×5 k-mesh): from 10 s to 18 s (both of those: bands at 7 k-points) on 16 vCPUs (Intel Xeon), summing to 87 s.", "HSE06+SOC single point with band energies (4 atoms, 5×5×5 k-mesh, bands at 3 k-points): 94 s on 16 vCPUs (Intel Xeon).", "Together these used 48 vCPU-minutes."]}}